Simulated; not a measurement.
{"formula": "CsBC3BrF9", "space_group": "P2_13", "property": "band gap", "method": {"name": "HSE06, without phonons or spin–orbit coupling, but for the values that name the coupling", "program": "dft"}, "notes": ["The change that spin–orbit coupling makes to the gap is from HSE06 made self-consistent with it."], "values": {"band_gap_eV": 7.63, "gap_type": "indirect, but nearly direct", "valence_top_at": "X", "conduction_bottom_at": "Γ", "least_direct_gap_eV": 7.64, "least_direct_gap_at": "Γ", "band_gap_with_spin_orbit_eV": 7.47, "gap_type_with_spin_orbit": "indirect", "valence_top_with_spin_orbit_at": "R", "least_direct_gap_with_spin_orbit_eV": 7.51}, "structure": {"cell": {"a": 9.842}, "sites": [["Cs", "4a", 0.048, 0.048, 0.048], ["B", "4a", 0.5096, 0.5096, 0.5096], ["C", "12b", 0.0129, 0.9278, 0.6433], ["Br", "4a", 0.6297, 0.6297, 0.6297], ["F", "12b", 0.0094, 0.7361, 0.9507], ["F", "12b", 0.051, 0.3054, 0.8472], ["F", "12b", 0.0933, 0.193, 0.3599]], "relaxed_in": "r²SCAN", "starting_structure": "a measured one from the Crystallography Open Database"}, "ground_state": {"method": "r²SCAN", "program": "dft", "energy_above_hull_meV_per_atom": 368, "band_gap_eV": 6.69, "magnetic_order": "none"}, "notes_on_the_results": {"on_the_method": {"known_error": "In our tests on 19 halides to which it gave over 6 eV, HSE06 was 2 eV narrower than the measured gap on average."}}, "run_times": {"this_property": ["HSE06 single point (60 atoms, 2×2×2 k-mesh): 23 s on 32 vCPUs (AMD EPYC).", "r²SCAN+SOC single point with band energies (60 atoms, 2×2×2 k-mesh, with a search for the band edges over many further k-points): 40 s on 16 vCPUs (AMD EPYC).", "HSE06 single point with band energies (60 atoms, 4 k-points, bands at 2 k-points): 27 s on 16 vCPUs (AMD EPYC).", "HSE06+SOC single point with band energies (60 atoms, 4 k-points, bands at 2 k-points): 2.1 min on 32 vCPUs (AMD EPYC).", "Together these used 96 vCPU-minutes."]}}